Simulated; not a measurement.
{"formula": "MgPt2", "space_group": "Cmcm", "property": "Bader charges", "method": {"name": "r²SCAN, with Bader's analysis of the density", "program": "our DFT code", "known_error": "In our tests on over 100 crystals, our DFT code's and VASP's mean charges of an element differed by 0.01 e in the median, and by about 0.3 e at most, in perchlorates, where our DFT code's match a calculation with all the electrons."}, "notes": ["Sites are numbered by element in the order of the structure's list, and are given only where an element's atoms differ by 0.05 e or more.", "A Bader charge is not an oxidation state: in a salt it's usually smaller, and in an alloy it also counts how the atoms share the space.", "Our own script averages the atoms' charges, and gives any maximum of the density on a bond between two like atoms of a non-metal or metalloid to those atoms.", "Electrons between the atoms, as in an electride, count as an atom's unless the density has a maximum there.", "The values leave out spin–orbit coupling."], "values": {"mean_charges_e": {"Mg": 1.64, "Pt": -0.82}, "charges_of_unlike_sites_e": {"Pt1": -1.0, "Pt2": -0.64}, "mean_basin_volumes_Å3": {"Mg": 5.1, "Pt": 20.6}}, "structure": {"cell": {"a": 3.903, "b": 12.015, "c": 3.951}, "sites": [["Mg", "4c", 0, 0.0893, 0.25], ["Pt", "4c", 0, 0.4185, 0.25], ["Pt", "4c", 0, 0.7437, 0.25]], "relaxed_in": "r²SCAN", "starting_structure": "a calculated one from the Alexandria database"}, "ground_state": {"method": "r²SCAN", "program": "our DFT code", "energy_above_hull_meV_per_atom": 52, "magnetic_order": "none"}, "notes_on_the_results": {"notes": ["The remaining notes are on the crystal's structure and ground state.", "Another structure of this formula, one from Alexandria in space group I4_1/amd, lies 52 meV per atom below the crystal."]}, "run_times": {"this_property": ["Our DFT code, r²SCAN single point with Bader charges (6 atoms, 972 k-points): 25 s on 4 vCPUs (Intel Xeon)."]}}